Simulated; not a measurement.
{"fragment": "Ru(dmbd)(CO)3", "formula": "RuC9H10O3", "covered_by": "H*, 26 in the cell, or 16.1 a nm²", "abbreviations": {"dmbd": "2,3-dimethylbutadiene, C6H10"}, "face": "RuAl(100)", "about": "Part of a network of reactions for the thermal atomic layer deposition of RuAl on itself. The slab was cut from the crystal at rev-vdW-DF2's lattice (a = 2.993 Å), and is 8.8 Å thick, with its lowest 57% of atoms held and Al outermost. In rev-vdW-DF2 it had the lowest surface energy of 8 endings of 5 low-index faces that aren't polar, each in its smallest cell, at chemical potentials midway between those of the film's equilibria with its two neighbouring solids. In rev-vdW-DF2's tests of this slab with Cl, CO and an adatom, a finer k-mesh than the energies' moved an energy of adsorption by up to 0.02 eV (0.9%), a wider cell (where the site was the same) by 0.02 eV (0.9%), and more held layers by 0.02 eV (1.2%), where the percentages are of those energies' mean size.", "method": "Plane-wave PAW DFT in our DFT code. rev-vdW-DF2 made the structures and vibrations, from starts that learned potentials proposed, and r²SCAN+rVV10, optB88-vdW and RPBE are single points on those structures. optB88-vdW is close kin to rev-vdW-DF2, so their agreement shows little. RPBE has no dispersion, so it binds large fragments too weakly, to the slab and to each other. A star marks what is adsorbed. Energies are electronic, with no zero-point energy unless they say so. PET-MAD ran with D3 dispersion. The slab is Al72Ru54, with its lowest 72 atoms held, in a cell of 1.61 nm² by 30 Å, with a dipole correction. Its k-mesh is 2×2 shifted for structures and 3×3 for energies, which are extrapolated from a Gaussian smearing of 0.2 eV. Each energy had a search for lower electronic states. rev-vdW-DF2's also tested for a magnet, and the other methods have spin only where it found one. In a bond or a structure the slab's atoms are marked (s) and the layer's (l), and z is from the slab's highest atom under the layer alone. Atoms count as bonded within 1.22 times the sum of their covalent radii plus 0.1 Å, and hollows of different stacking aren't told apart. Wavenumbers are with the slab held still, so by the reduced mass the stretch of a bond to one of its atoms is too low, by up to about half where that atom is much the lighter. The layer is held still too, so the stretch of a heavy atom's bond to one of its light atoms can be several times too low. The layer's copies are spectators, and whatever the equation names is added to them. Every structure has that same count, which stay whole on the slab but are arranged anew, and its energy is taken against the layer alone, as its own search arranged it, which needn't be the lowest way. What is added can squeeze the spectators into the rest of a small cell, which can cost more than on a wide face at this coverage. Only a metal atom that is added, bare or in a complex, may bond to spectators, and not if one of its ligands is their like. Any other bond to one counts as another species, and so as another step. Whether such a layer would form, or last at a process's temperature, isn't tested here.", "the_layer_alone_in_rev-vdW-DF2": {"copies_by_their_bonds": {"H to 1 Ru": 15, "H to 1 Al": 11}}, "known_errors": ["Against 9 binding energies of H, O and small molecules on Ru, Rh and Ir, derived from measurements, the mean absolute error was 0.33 eV (29% of the mean size) in rev-vdW-DF2, 0.49 (43%) in r²SCAN+rVV10, 0.33 (29%) in optB88-vdW and 0.29 (25%) in RPBE. In rev-vdW-DF2, all of them were too strong. RPBE's error is mostly that of NH₃ and two alkanes, which it binds too weakly or not at all. In rev-vdW-DF2, 7 differences between them of over 0.2 eV (0.61 on average) were 25% off, and 100% had the right sign. So rev-vdW-DF2 missed our pass mark (0.2 eV and 25%, with differences under 50% off and 85% right in sign). Trends between faces are barely tested. No measured case had a halogen, a precursor or a large ligand, or was on Mo or a compound.", "In all 26 whole reactions that were checked against tabulated enthalpies (of metal halides, carbonyls and RuO₄), all four methods put the way from the gaseous precursor to the film too far uphill, by a mean 1.6 to 1.9 eV a molecule (47% to 57% of the mean size). Their spread doesn't show this error, and how it's shared among the steps is unknown.", "That check is of clean faces. Among spectators only two values were checked, water's binding among O on Ru and CO's barrier to burning among O on Rh (with 0.44 of a layer, against the measured 0.5), and the mean absolute error was 0.18 eV (20% of the mean size) in rev-vdW-DF2, 0.33 (37%) in r²SCAN+rVV10, 0.18 (21%) in optB88-vdW and 0.27 (30%) in RPBE. These are too few for a pass.", "A lower arrangement may exist. A fragment that is no step's reactant has seldom had such a start.", "Of 161 random states and tops on covered faces, a search twice as long from another seed found one lower by over 0.1 eV for 29 (18%), by 1.12 eV at most, and only a higher one for 25. It found one for 1 of the 2 that had none.", "In 14 random cases with no spin in the narrower cells, VASP's r²SCAN+rVV10 gave the saddles' heights over their two ends within 0.008 eV of this program's on average (1.0% of their mean size), and 0.04 eV at worst."], "search": "The learned potential PET-MAD relaxed 56 starts, and then 112 changes to the lowest. The starts brought the free molecule down onto the layer or into a hole in it, or took its poses from the clean face, so a lower form may lie behind a barrier. One more had DFT's state on the clean face, held while the spectators settled. Another learned potential relaxed the lowest again. DFT relaxed 8 of the proposed structures. The given state is from one that was taken from the path of a step.", "reaction": "Ru(dmbd)(CO)3(g) → Ru(dmbd)(CO)3*", "its_energy_eV": {"covered": {"rev-vdW-DF2": -2.37, "r²SCAN+rVV10": -2.81, "optB88-vdW": -2.48, "RPBE": -0.22, "range": "2.59 eV, 131% of their mean size (0.44 eV without RPBE)", "signs": "agree"}, "clean": {"rev-vdW-DF2": -1.4, "r²SCAN+rVV10": -1.39, "optB88-vdW": -1.59, "RPBE": 0.14}}, "rise_from_the_clean_face_eV": {"rev-vdW-DF2": -0.98, "r²SCAN+rVV10": -1.42, "optB88-vdW": -0.89, "RPBE": -0.37, "range": "1.05 eV, 115% of their mean size (0.53 eV without RPBE)", "signs": "agree"}, "entrance": "PET-MAD pressed the molecule through the layer onto the slab and lifted it off in several ways, and DFT relaxed only the highest point of the lowest one or two, with the height of its centre held and springs that keep its bonds from stretching far, which can raise it. A point whose layer then moved by over 0.8 Å is passed over, so the easiest way in may be lower. It lay 2.3 Å from the slab, and at -0.85 eV against the free molecule in rev-vdW-DF2. So no clear barrier over the gas was seen, but the potential may hide one further in.", "in_rev-vdW-DF2": {"bonded": "Ru to 1 Al; C to 1 Al; O to 1 Al (×2)", "bonded_on_the_clean_face": "Ru to 1 Al; C to 1 Al; O to 1 Al (×2)", "bonds_to_the_slab_Å": {"Ru1–Al(s)": [2.84], "C2–Al(s)": [2.05], "O19–Al(s)": [1.96], "O23–Al(s)": [1.96]}, "own_bonds_Å": {"Ru1–C5": 2.51, "C2–C5": 1.49, "C5–C6": 1.52, "Ru1–C10": 2.27, "C5–C10": 1.44, "Ru1–C11": 2.28, "C10–C11": 1.41, "C10–C14": 1.51, "Ru1–C18": 1.86, "C18–O19": 1.21, "Ru1–C20": 1.91, "C20–O21": 1.15, "Ru1–C22": 1.87, "C22–O23": 1.21}, "bader_charge_e": -1.54, "bader_charges_e": {"Ru1": 0.52, "C2": -0.57, "C5": -0.08, "C6": -0.01, "C10": -0.06, "C11": -0.11, "C14": 0.04, "C18": 0.64, "O19": -1.3, "C20": 0.95, "O21": -1.1, "C22": 0.65, "O23": -1.29}, "work_function_eV": {"the_layer_alone": 5.49, "with_it": 4.48}, "to_the_nearest_spectators_Å": ["H9–H(l) 2.10", "H4–H(l) 2.14", "C22–H(l) 2.38"], "structure_Å": "Ru1 0.00 0.00 2.77; C2 2.28 -2.14 2.02; H3 2.88 -3.08 2.16; H4 2.92 -1.30 2.36; C5 1.04 -2.28 2.83; C6 0.31 -3.60 2.57; H7 -0.79 -3.55 2.51; H8 0.55 -4.33 3.37; H9 0.73 -4.10 1.68; C10 0.75 -1.67 4.11; C11 1.39 -0.48 4.51; H12 1.14 -0.07 5.49; H13 2.37 -0.21 4.12; C14 -0.25 -2.30 5.05; H15 -0.62 -1.55 5.77; H16 0.25 -3.09 5.63; H17 -1.11 -2.75 4.55; C18 -1.43 -1.03 2.20; O19 -2.22 -1.80 1.70; C20 -1.00 1.40 3.60; O21 -1.67 2.22 4.05; C22 1.28 1.19 2.11; O23 1.95 2.10 1.70; Al(s) -0.11 0.22 -0.05; Al(s) 2.12 -1.98 -0.02; Al(s) -2.18 -1.91 -0.25; Al(s) 2.05 2.26 -0.25; H(l) 2.19 -4.12 0.17; H(l) 4.21 0.19 1.53; H(l) 2.13 0.04 0.21"}, "notes": ["Ru(dmbd)(CO)3* is bound differently on the clean face (Ru to 1 Al; C to 1 Al; O to 1 Al (×2)), so the two faces' values are of unlike states."], "run_times": ["a search for a fragment's layers with the learned potential PET-MAD (164 atoms): 2,407 s on 16 vCPUs (Intel Xeon).", "anneals by molecular dynamics, and relaxations with a learned potential, and not DFT (152 atoms): 103 s on one shared H100.", "relaxations with a learned potential, and not DFT, 2 runs (152 to 175 atoms): 1 to 2 s each on one shared H100.", "rev-vdW-DF2 relaxation of a slab in our DFT code, 12 runs (152 to 175 atoms): 57 to 1,847 s each on 16 vCPUs (AMD EPYC, Intel Xeon).", "rev-vdW-DF2 single point on a slab in our DFT code, with a search for lower electronic states, 5 runs (152 to 175 atoms): 43 to 576 s each on 16 vCPUs (AMD EPYC, Intel Xeon).", "a search for a fragment's poses with the learned potential PET-MAD (149 atoms): 1,416 s on 16 vCPUs (AMD EPYC).", "a search for a fragment's poses among spectators with the learned potential PET-MAD (175 atoms): 2,256 s on 16 vCPUs (AMD EPYC).", "a search for spectators' places around a held fragment with the learned potential PET-MAD (175 atoms): 171 s on 16 vCPUs (AMD EPYC).", "r²SCAN+rVV10 single point on a slab in our DFT code, with a search for lower electronic states, 3 runs (152 to 175 atoms): 319 to 619 s each on 16 vCPUs (AMD EPYC, Intel Xeon).", "optB88-vdW single point on a slab in our DFT code, with a search for lower electronic states, 3 runs (152 to 175 atoms): 92 to 168 s each on 16 vCPUs (AMD EPYC, Intel Xeon).", "RPBE single point on a slab in our DFT code, with a search for lower electronic states, 3 runs (152 to 175 atoms): 95 to 299 s each on 16 vCPUs (Intel Xeon).", "rev-vdW-DF2 force constants of an adsorbate by finite differences in our DFT code, 4 runs (175 atoms): 958 to 1,508 s each on 16 vCPUs (AMD EPYC, Intel Xeon).", "rev-vdW-DF2 relaxation with a molecule's height held in our DFT code, with the learned potential PET-MAD choosing the steps, 2 runs (175 atoms): 549 to 856 s each on 16 vCPUs (Intel Xeon)."]}